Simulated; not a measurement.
{"formula": "Ti6PdSn2", "space_group": "P-62m", "property": "orbital make-up of the electronic states", "method": {"name": "r²SCAN, with Löwdin's projections of the states", "program": "our DFT code", "known_error": "In our tests on 61 crystals, our DFT code and VASP agreed within 0.05 eV on a centre and 1 point on a share nine times in ten, but another choice of orbitals often changes a share by 10 to 60% of itself, and typically moves a centre by 0.1 eV, or by 0.3 for an early metal's d and 0.7 for a metal's p."}, "notes": ["Our DFT code projects the states on free atoms' orbitals, made orthogonal by Löwdin's method, and our own script averages over energy, so counts and shares are approximate.", "A shell's centre is the mean energy of the middle 80% of its filled states, over all its element's atoms, and its marks are the means around their 10% and 90% points. Its count includes its share of the bonds, so a formally empty shell has one too.", "Energies are from the Fermi level, and states are counted down to −12 eV, or −17 for Ti 3d, Sn 5s and Sn 5p. A shell may have gaps between its marks, so its centre is a mean and needn't be a level. Weight in a distant band can pull a mark far out, and the centre too.", "Densities of states are of both spins, and are converged to about 5%, except beside narrow peaks and in dips. Those at the Fermi level are averaged over about 0.1 eV, so beside a steep edge they take in its tail.", "The rest of the states lies in shells that aren't named, such as most elements' outer s, or in no orbital, as between the atoms. Most metals' empty p shells aren't projected on, so their neighbours' counts and shares take in part of that weight.", "These states are calculated without spin–orbit coupling, which would split Sn 5p.", "The remaining notes are on the crystal's structure and ground state.", "r²SCAN can give a metal moments that are too large, or that the real one lacks, and can choose the wrong order."], "caution": "The crystal's structure or ground state is in some doubt; see the notes after the results.", "structure": {"cell": {"a": 7.559, "c": 3.315}, "sites": [["Ti", "3f", 0.3918, 0, 0], ["Ti", "3g", 0.7427, 0, 0.5], ["Pd", "1a", 0, 0, 0], ["Sn", "2d", "1/3", "2/3", 0.5]], "relaxed_in": "r²SCAN", "starting_structure": "a calculated one from the Alexandria database"}, "values": {"filled_shells": {"Ti 3d": {"electrons_per_atom": 2.9, "centre_eV": -1.4, "lower_mark_eV": -4.1, "upper_mark_eV": -0.4}, "Pd 4d": {"electrons_per_atom": 9.1, "centre_eV": -4.5, "lower_mark_eV": -5.0, "upper_mark_eV": -3.6}, "Sn 5s": {"electrons_per_atom": 1.4, "centre_eV": -8.12, "lower_mark_eV": -9.5, "upper_mark_eV": -4.6}, "Sn 5p": {"electrons_per_atom": 3.2, "centre_eV": -3.08, "lower_mark_eV": -5.3, "upper_mark_eV": -1.3}}, "states_at_the_fermi_level_per_eV_per_atom": 0.65, "mean_states_per_eV_per_atom_in_ranges_from_the_fermi_level": {"−1.5 to 0 eV": 1.07, "−0.3 to 0 eV": 0.56, "0 to 0.3 eV": 0.81, "0 to 1.5 eV": 1.2}, "shares_at_the_fermi_level_percent": {"Ti 3d": 85, "Sn 5p": 5, "Pd 4d": 2, "the rest": 7}, "states_at_the_fermi_level_per_eV_per_atom_of_its_element": {"Ti 3d": 0.83, "Pd 4d": 0.14, "Sn 5s": 0.007, "Sn 5p": 0.14}}, "ground_state": {"method": "r²SCAN", "program": "our DFT code", "energy_above_hull_meV_per_atom": 63, "magnetic_order": "antiferromagnetic"}, "notes_on_the_results": {"notes": ["Within 1.5 eV of the Fermi level the density of states, per eV and atom and averaged over about 0.1 eV, is highest (1.71) at −0.75 eV. It stays above half of that from −1.33 to −0.38 eV. Within 1.5 eV of the Fermi level it is lowest (0.51) at −0.15 eV.", "The remaining notes are on the crystal's structure and ground state.", "In its magnetic order, a distortion strains the crystal by up to 0.2%, which is averaged out in the structure that is given."]}, "run_times": {"this_property": ["Our DFT code, r²SCAN single point with density of states (18 atoms, 6×6×6 k-mesh, 10×10×10 k-mesh for the density of states, spin-polarised): 6.3 min on 16 vCPUs (Intel Xeon)."]}}